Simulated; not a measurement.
{"formula": "RbLi2TlBr6", "space_group": "R3", "property": "relaxed structure and formation energy", "method": {"name": "r²SCAN+rVV10", "program": "dft"}, "notes": ["A learned potential took the relaxation's first steps, and DFT finished it. No distortion of lower symmetry was looked for, except any that an order of spins or orbitals brings, so the crystal may be unstable against one.", "The values with spin–orbit coupling rest on a further run, with no atom moved. All the others leave it out.", "The hull is built from a list of measured and predicted phases of these elements, in the same method. Most of those were relaxed by a learned potential and then loosely by DFT, which in a few left the potential's cell as it was.", "Without spin–orbit coupling, which lowers free atoms of Tl, Pb, Bi and Po, the cohesive energy is too high.", "A label such as Li1 counts that element's sites, in the structure's order.", "The formation energy is relative to bcc Rb, bcc Li, hcp Tl and solid Br₂.", "Our list of phases has no other structure of this formula, so none was compared.", "The gap of a halide in r²SCAN+rVV10 is typically 25 to 35% too narrow, by our tests.", "With spin–orbit coupling a gap in r²SCAN+rVV10 is usually too narrow, so it needn't be nearer the real one than the gap without."], "values": {"formation_energy_eV_per_atom": -1.291, "energy_above_hull_meV_per_atom": 54, "cohesive_energy_eV_per_atom": 2.82, "band_gap_eV": 1.75, "gap_is_direct": false, "least_direct_gap_eV": 1.77, "density_g_per_cm3": 4.48, "volume_Å3_per_atom": 29.0, "magnetic_order": "none", "formation_energy_with_spin_orbit_eV_per_atom": -1.281, "band_gap_with_spin_orbit_eV": 1.62, "least_direct_gap_with_spin_orbit_eV": 1.64, "dimensions_of_bonding": 3, "is_polar": true, "nearest_neighbours_Å": {"Li–Br": 2.65, "Tl–Br": 2.78, "Rb–Br": 3.23}, "neighbours": {"Rb": "6 Br (3 at 3.23 and 3 at 3.57 Å) [3 more Br at 4.08 Å]", "Li1": "6 Br (3 at 2.65 and 3 at 2.87 Å) [LiBr₆ octahedron, angles 81 to 100°]", "Li2": "6 Br (3 at 2.76 and 3 at 2.81 Å) [LiBr₆ octahedron, angles 81 to 103°]", "Tl": "6 Br (3 at 2.78 and 3 at 2.79 Å) [TlBr₆ octahedron, angles 80 to 100°]", "Br1": "2 Li at 2.76 and 2.87 Å, 1 Tl at 2.78 Å and 1 Rb at 3.57 Å", "Br2": "2 Li at 2.65 and 2.81 Å, 1 Tl at 2.79 Å and 1 Rb at 3.23 Å"}, "shortest_distances_of_other_pairs_Å": {"Li–Tl": 3.71}, "lowest_mixture_of_other_formulas": [{"formula": "Rb3Tl2Br9", "space_group": "P2_1/c", "share_of_atoms": 0.467, "formation_energy_eV_per_atom": -1.229, "structure_is_by_analogy": true}, {"formula": "LiBr", "space_group": "Fm-3m", "share_of_atoms": 0.4, "formation_energy_eV_per_atom": -1.736, "structure_is_from": "the Materials Project"}, {"formula": "TlBr3", "space_group": "C2/m", "share_of_atoms": 0.133, "formation_energy_eV_per_atom": -0.577, "structure_is_by_analogy": true}], "energy_above_that_mixture_meV_per_atom": 54}, "structure": {"cell": {"a": 7.176, "c": 19.512}, "sites": [["Rb", "3a", 0, 0, 0], ["Li", "3a", 0, 0, 0.217], ["Li", "3a", 0, 0, 0.7268], ["Tl", "3a", 0, 0, 0.5366], ["Br", "9b", 0.0051, 0.3279, 0.8024], ["Br", "9b", 0.1081, 0.7719, 0.2977]], "relaxed_in": "r²SCAN+rVV10", "before_relaxation": {"source": "a calculated one from the Alexandria database", "space_group": "R3", "cell": {"a": 7.292, "c": 20.192}, "sites": [["Rb", "3a", 0, 0, 0], ["Li", "3a", 0, 0, 0.2144], ["Li", "3a", 0, 0, 0.7227], ["Tl", "3a", 0, 0, 0.5309], ["Br", "9b", 0.0029, 0.3262, 0.7984], ["Br", "9b", 0.1084, 0.7697, 0.2918]]}}, "notes_on_the_results": {"notes": ["Through its 6 Br, Li1 shares edges with 3 Tl, and corners with 6 Li (Li–Br–Li 132 to 161°). Through its 6 Br, Li2 shares a face with 1 Tl, and corners with 6 Li (Li–Br–Li 132 to 161°) and 3 Tl. Through its 6 Br, Tl shares a face with 1 Li, edges with 3 Li, and corners with 3 Li. That count leaves out Rb.", "No moments survive from a start with parallel spins.", "The band gap is indirect, from the zone-boundary point k = (0, 0.5, 1) to Γ. The least direct gap lies at Γ. Here k is in the reciprocal axes of the conventional cell."], "on_the_method": {"known_error": "On compounds with a large volume per atom in our tests, it missed measured formation enthalpies by 0.06 eV per atom and volumes by 1.7% on average. Its competing phases and elements may have used any of our builds. Put on one zero, their energies agreed within 0.13 meV per atom in nine of ten, but about one magnetic run in fifty ended in another state."}}, "run_times": {"relaxation_and_ground_state": ["The learned potential PET-MAD, first guess at the structure, which DFT may not use (10 atoms): 12 s on 4 vCPUs (Intel Xeon).", "r²SCAN+rVV10 single point, 3 runs (10 atoms): from 13 s (25 k-points) to 15 s (162 k-points) on 4 vCPUs (Intel Xeon), summing to 43 s.", "r²SCAN+rVV10 relaxation (10 atoms, 50 k-points, 8 steps): 10 s on 16 vCPUs (Intel Xeon).", "r²SCAN+rVV10 single point with band energies (10 atoms, 50 k-points, bands at 41 k-points): 8 s on 16 vCPUs (Intel Xeon).", "r²SCAN+rVV10 single point with band energies (10 atoms, 50 k-points, bands at 17 k-points): 9 s on 4 vCPUs (Intel Xeon).", "r²SCAN+rVV10+SOC single point with band energies, 2 runs (10 atoms, 25 k-points): 8 s (bands at 9 k-points) and 9 s (with a search for the band edges over many further k-points) on 16 vCPUs (Intel Xeon).", "Together these used 14 vCPU-minutes."]}}